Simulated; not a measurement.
{"formula": "V5B2As", "space_group": "I4/mcm", "property": "orbital make-up of the electronic states", "method": {"name": "r²SCAN, with Löwdin's projections of the states", "program": "our DFT code", "known_error": "In our tests on 61 crystals, our DFT code and VASP agreed within 0.05 eV on a centre and 1 point on a share nine times in ten, but another choice of orbitals often changes a share by 10 to 60% of itself, and typically moves a centre by 0.1 eV, or by 0.3 for an early metal's d and 0.7 for a metal's p."}, "notes": ["Our DFT code projects the states on free atoms' orbitals, made orthogonal by Löwdin's method, and our own script averages over energy, so counts and shares are approximate.", "A shell's centre is the mean energy of the middle 80% of its filled states, over all its element's atoms, and its marks are the means around their 10% and 90% points. Its count includes its share of the bonds, so a formally empty shell has one too.", "Energies are from the Fermi level, and states are counted down to −17 eV. A shell may have gaps between its marks, so its centre is a mean and needn't be a level. Weight in a distant band can pull a mark far out, and the centre too.", "Densities of states are of both spins, and are converged to about 5%, except beside narrow peaks and in dips. Those at the Fermi level are averaged over about 0.1 eV, so beside a steep edge they take in its tail.", "The rest of the states lies in shells that aren't named, such as most elements' outer s, or in no orbital, as between the atoms. Most metals' empty p shells aren't projected on, so their neighbours' counts and shares take in part of that weight."], "structure": {"cell": {"a": 5.774, "c": 10.757}, "sites": [["V", "4c", 0, 0, 0], ["V", "16l", 0.1677, 0.6677, 0.1362], ["B", "8h", 0.384, 0.884, 0], ["As", "4a", 0, 0, 0.25]], "relaxed_in": "r²SCAN", "starting_structure": "a calculated one from the Alexandria database"}, "values": {"filled_shells": {"V 3d": {"electrons_per_atom": 4.0, "centre_eV": -2.2, "lower_mark_eV": -5.4, "upper_mark_eV": -0.8}, "B 2p": {"electrons_per_atom": 2.7, "centre_eV": -3.82, "lower_mark_eV": -7.2, "upper_mark_eV": -2.1}, "As 4s": {"electrons_per_atom": 1.5, "centre_eV": -12.97, "lower_mark_eV": -13.4, "upper_mark_eV": -10.1}, "As 4p": {"electrons_per_atom": 3.7, "centre_eV": -5.09, "lower_mark_eV": -6.6, "upper_mark_eV": -3.2}}, "states_at_the_fermi_level_per_eV_per_atom": 0.33, "mean_states_per_eV_per_atom_in_ranges_from_the_fermi_level": {"−1.5 to 0 eV": 0.67, "−0.3 to 0 eV": 0.2, "0 to 0.3 eV": 0.49, "0 to 1.5 eV": 0.8}, "shares_at_the_fermi_level_percent": {"V 3d": 93, "B 2p": 3, "As 4p": 1, "the rest": 3}, "states_at_the_fermi_level_per_eV_per_atom_of_its_element": {"V 3d": 0.49, "B 2p": 0.039, "As 4s": 0.003, "As 4p": 0.017}}, "ground_state": {"method": "r²SCAN", "program": "our DFT code", "energy_above_hull_meV_per_atom": 0, "magnetic_order": "none"}, "notes_on_the_results": {"notes": ["Within 1.5 eV of the Fermi level the density of states, per eV and atom and averaged over about 0.1 eV, is highest (1.45) at −1.30 eV. It stays above half of that from −1.98 to −0.98 eV, which reaches beyond those 1.5 eV. Within 1.5 eV of the Fermi level it is lowest (0.19) at −0.15 eV."]}, "run_times": {"this_property": ["Our DFT code, r²SCAN single point with density of states (16 atoms, 7×7×7 k-mesh, 13×13×13 k-mesh for the density of states): 26 s on 16 vCPUs (AMD EPYC)."]}}